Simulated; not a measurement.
{"formula": "GdYO3", "space_group": "Pnma", "property": "band gap", "method": {"name": "HSE06, without phonons or spin–orbit coupling", "program": "dft"}, "notes": ["HSE06 with spin–orbit coupling isn't set up here for magnets.", "The remaining notes are on the crystal's structure and ground state.", "r²SCAN can choose the wrong magnetic order, or give one to a crystal that really has none."], "caution": "The crystal's structure or ground state is in some doubt; see the notes after the results.", "values": {"band_gap_eV": 6.16, "gap_type": "direct", "valence_top_at": "Γ", "conduction_bottom_at": "Γ", "least_direct_gap_eV": 6.16, "band_gap_with_spin_orbit_eV": null}, "structure": {"cell": {"a": 5.955, "b": 8.471, "c": 5.694}, "sites": [["Gd", "4c", 0.0531, 0.25, 0.4785], ["Y", "4a", 0, 0, 0], ["O", "4c", 0.4221, 0.25, 0.6492], ["O", "8d", 0.1911, 0.5802, 0.688]], "relaxed_in": "r²SCAN", "starting_structure": "a guess, made by putting other elements into another crystal's structure, and relaxing or resizing it with learned potentials"}, "ground_state": {"method": "r²SCAN", "program": "dft", "energy_above_hull_meV_per_atom": 76, "band_gap_eV": 4.73, "magnetic_order": "antiferromagnetic"}, "notes_on_the_results": {"notes": ["The remaining notes are on the crystal's structure and ground state.", "Another structure of this formula, one built by analogy with a form of GdErO₃, in space group C2, lies 73 meV per atom below the crystal."], "on_the_method": {"known_error": "In our tests on 19 crystals other than halides to which it gave over 6 eV, HSE06 missed the measured gap, mostly an edge of absorption, by 0.65 eV on average, and was usually too narrow."}}, "run_times": {"this_property": ["HSE06 single point with band energies (20 atoms, 24 k-points, bands at 6 k-points, spin-polarised): 3.0 min on 16 vCPUs (AMD EPYC)."]}}